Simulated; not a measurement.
{"formula": "AgCuF3", "space_group": "Pbam", "property": "magnetic ground state among collinear orders", "method": {"name": "r²SCAN+U (U = 3 eV on Cu)", "program": "dft", "known_error": "It can choose the wrong order, or give one to a crystal that really has none, and on three antiferromagnets of divalent Cu in our tests, r²SCAN with a U made the strongest coupling 1.3 to 1.9 times the measured one. Its competing phases and elements may have used any of our builds. Put on one zero, their energies agreed within 0.13 meV per atom in nine of ten, but about one magnetic run in fifty ended in another state."}, "notes": ["The moments are spins alone, and a site's is that within a sphere whose radius is about 0.4 of its atom's shortest bond.", "A label such as F2 counts that element's sites, in the structure's order.", "In our tests on five chlorides and bromides, the gap in r²SCAN with a U was up to 1.5 eV too narrow. We have tested no fluoride, whose gap may be several eV too narrow.", "Where Cu is beyond divalent, the gap and the moments can be false: r²SCAN with a U gave both to LaCuO₃, whose films are paramagnetic metals (Wang et al., arXiv:2504.07369, 2025).", "With a U, an order of the d orbitals can distort a crystal far more than it really does."], "caution": "Some of these results are doubtful; see the notes after them.", "structure": {"cell": {"a": 5.561, "b": 5.728, "c": 3.916}, "sites": [["Ag", "2a", 0, 0, 0], ["Cu", "2d", 0, 0.5, 0.5], ["F", "2c", 0, 0.5, 0], ["F", "4h", 0.2051, 0.1642, 0.5]], "relaxed_in": "r²SCAN+U (U = 3 eV on Cu)", "starting_structure": "a calculated one from the Alexandria database"}, "values": {"magnetic_order": "antiferromagnetic", "kind_of_order_is_decided_in_this_method": true, "net_moment_μB_per_formula_unit": 0.0, "site_moments_μB": {"Cu": [0.79, -0.79], "F2": [0.05, -0.05]}, "list_of_orders": [{"order": "the ground state's order (spins opposed in 1/3 of the Cu–Cu pairs at 3.96 Å, none at 5.52 Å and none at 5.69 Å)", "energy_meV_per_magnetic_atom": -24}, {"order": "spins opposed in 2/3 of the Cu–Cu pairs at 3.96 Å, none at 5.52 Å and all at 5.69 Å", "energy_meV_per_magnetic_atom": -23}, {"order": "spins opposed in 2/3 of the Cu–Cu pairs at 3.96 Å, all at 5.52 Å and none at 5.69 Å", "energy_meV_per_magnetic_atom": -22}, {"order": "spins opposed in 2/3 of the Cu–Cu pairs at 3.96 Å, all at 5.52 Å and all at 5.69 Å", "energy_meV_per_magnetic_atom": -22}, {"order": "spins opposed in all of the Cu–Cu pairs at 3.96 Å, none at 5.52 Å and none at 5.69 Å", "energy_meV_per_magnetic_atom": -21}, {"order": "parallel spins", "energy_meV_per_magnetic_atom": 0}]}, "ground_state": {"method": "r²SCAN+U", "program": "dft", "energy_above_hull_meV_per_atom": 5}, "notes_on_the_results": {"notes": ["By their coarse meshes of k-points, the list's energies can be several meV off.", "The crystal's relaxation began in space group P4/mbm with 10 atoms in the primitive cell, and didn't keep that symmetry.", "Another structure of this formula, one from our own calculations in space group Pnma, lies 5 meV per atom below the crystal.", "Spins are opposed in all of the Cu–Cu pairs at 3.92 Å and in none at 3.99 Å. The spins form alternating (001) layers, 3.9 Å apart. The pairs that F bridges at over 140° are Cu–F–Cu at 3.92 Å (180°), all opposed; and Cu–F–Cu at 3.99 Å (150°), all parallel.", "This is the lowest state found from 11 collinear starts. The list's distances and energies, per Cu, are from rougher runs with fewer k-points, on the structure relaxed from parallel spins. With the two compared states relaxed and with the full k-points, this state lies 27 meV per Cu below parallel spins. The list leaves out further states, from +0.3 up.", "The electrons with a U may settle in several states, and this is the lowest that a search found in this cell. The orbitals with a U have less symmetry than the starting structure, and the atoms were free to follow. A run that starts from free atoms' orbitals, with high parallel spins, ends instead in another insulating state. That lies 13 meV per atom above the lowest state that a search of the orbitals finds, with both on a starting guess that a learned potential had relaxed and DFT hadn't."]}}